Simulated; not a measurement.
{"formula": "C8H6BrIN2O3", "space_group": "P-1", "property": "electric field gradients and quadrupole couplings", "method": {"name": "r²SCAN+rVV10", "program": "dft", "known_error": "In our tests on 74 crystals, 83 quadrupole couplings of various elements lay typically 10% from the measured ones, and within 25% four times in five, though small ones can be far off."}, "notes": ["The gradients are for atoms at rest. Vzz is the tensor's principal value of largest size. A coupling is the size of eQVzz/h, for the isotope's tabulated quadrupole moment Q (Stone, IAEA, INDC(NDS)-0833, 2021). A site's number counts its element's sites in the structure's order.", "Spin–orbit coupling is left out, which can move the gradients at and beside I. In our tests it moved some heavy elements' by next to nothing, and Bi's in Bi₂Se₃ by over half.", "Our tests had no ²H, and no ¹⁴N in a molecule. Where water or a CH₃, NH₃ or NH₄ group turns, a measured coupling is an average, and can be far smaller.", "The remaining notes are on the crystal's structure and ground state.", "In a crystal of molecules, the gap in r²SCAN+rVV10 was typically 35 to 45% narrower than by G₀W₀ in our tests."], "caution": "Some of these results are doubtful; see the notes after them.", "structure": {"cell": {"a": 4.756, "b": 7.396, "c": 15.383, "alpha": 96.68, "beta": 94.94, "gamma": 105.41}, "sites": [["C", "2i", 0.0368, 0.1148, 0.2154], ["C", "2i", 0.0481, 0.6461, 0.643], ["C", "2i", 0.069, 0.7519, 0.9574], ["C", "2i", 0.1063, 0.2233, 0.373], ["C", "2i", 0.1144, 0.7536, 0.8006], ["C", "2i", 0.147, 0.1035, 0.3006], ["C", "2i", 0.155, 0.633, 0.7284], ["C", "2i", 0.2298, 0.7384, 0.0436], ["H", "2i", 0.0658, 0.0169, 0.1614], ["H", "2i", 0.0747, 0.5484, 0.5882], ["H", "2i", 0.0715, 0.6923, 0.0892], ["H", "2i", 0.3722, 0.879, 0.0715], ["H", "2i", 0.4264, 0.7235, 0.8976], ["H", "2i", 0.3702, 0.6441, 0.0361], ["O", "2i", 0.1808, 0.2293, 0.0486], ["O", "2i", 0.3132, 0.8944, 0.3777], ["O", "2i", 0.4058, 0.9073, 0.2427], ["N", "2i", 0.2223, 0.7427, 0.8867], ["N", "2i", 0.3009, 0.9597, 0.3087], ["I", "2i", 0.3532, 0.4169, 0.7458], ["Br", "2i", 0.2751, 0.2353, 0.4893]], "relaxed_in": "r²SCAN+rVV10", "starting_structure": "a measured one from the Crystallography Open Database"}, "values": {"sites": {"C1": {"Vzz_1e21_V_per_m2": 2.83, "asymmetry": 0.29}, "C2": {"Vzz_1e21_V_per_m2": 2.38, "asymmetry": 0.38}, "C3": {"Vzz_1e21_V_per_m2": 3.8, "asymmetry": 0.63}, "C4": {"Vzz_1e21_V_per_m2": -2.74, "asymmetry": 0.32}, "C5": {"Vzz_1e21_V_per_m2": -2.18, "asymmetry": 0.08}, "C6": {"Vzz_1e21_V_per_m2": 2.44, "asymmetry": 0.89}, "C7": {"Vzz_1e21_V_per_m2": -2.64, "asymmetry": 0.15}, "C8": {"Vzz_1e21_V_per_m2": 0.96, "asymmetry": 0.49}, "H1": {"Vzz_1e21_V_per_m2": 2.88, "asymmetry": 0.06, "isotope": "2H", "quadrupole_coupling_size_MHz": 0.199, "highest_NQR_line_MHz": 0.152}, "H2": {"Vzz_1e21_V_per_m2": 2.81, "asymmetry": 0.09, "isotope": "2H", "quadrupole_coupling_size_MHz": 0.194, "highest_NQR_line_MHz": 0.15}, "H3": {"Vzz_1e21_V_per_m2": 2.8, "asymmetry": 0.02, "isotope": "2H", "quadrupole_coupling_size_MHz": 0.194, "highest_NQR_line_MHz": 0.146}, "H4": {"Vzz_1e21_V_per_m2": 2.77, "asymmetry": 0.02, "isotope": "2H", "quadrupole_coupling_size_MHz": 0.192, "highest_NQR_line_MHz": 0.145}, "H5": {"Vzz_1e21_V_per_m2": 3.08, "asymmetry": 0.22, "isotope": "2H", "quadrupole_coupling_size_MHz": 0.213, "highest_NQR_line_MHz": 0.171}, "H6": {"Vzz_1e21_V_per_m2": 2.79, "asymmetry": 0.05, "isotope": "2H", "quadrupole_coupling_size_MHz": 0.193, "highest_NQR_line_MHz": 0.147}, "O1": {"Vzz_1e21_V_per_m2": -15.0, "asymmetry": 0.25, "isotope": "17O", "quadrupole_coupling_size_MHz": 9.31, "highest_NQR_line_MHz": 2.76}, "O2": {"Vzz_1e21_V_per_m2": -22.7, "asymmetry": 0.59, "isotope": "17O", "quadrupole_coupling_size_MHz": 14.0, "highest_NQR_line_MHz": 3.97}, "O3": {"Vzz_1e21_V_per_m2": -21.0, "asymmetry": 0.8, "isotope": "17O", "quadrupole_coupling_size_MHz": 13.0, "highest_NQR_line_MHz": 3.55}, "N1": {"Vzz_1e21_V_per_m2": -7.63, "asymmetry": 0.39, "isotope": "14N", "quadrupole_coupling_size_MHz": 3.77, "highest_NQR_line_MHz": 3.2}, "N2": {"Vzz_1e21_V_per_m2": -1.95, "asymmetry": 0.45, "isotope": "14N", "quadrupole_coupling_size_MHz": 0.963, "highest_NQR_line_MHz": 0.831}, "I": {"Vzz_1e21_V_per_m2": 116, "asymmetry": 0.13, "isotope": "127I", "quadrupole_coupling_size_MHz": 1937, "highest_NQR_line_MHz": 579}, "Br": {"Vzz_1e21_V_per_m2": 82.9, "asymmetry": 0.18, "Vzz_axis": "towards a neighbouring C", "isotope": "79Br", "quadrupole_coupling_size_MHz": 619, "highest_NQR_line_MHz": 311}}}, "ground_state": {"method": "r²SCAN+rVV10", "program": "dft", "energy_above_hull_meV_per_atom": 420, "magnetic_order": "none"}, "notes_on_the_results": {"notes": ["By Löwdin's projections, Br's p orbital along the axis of Vzz holds 1.14 electrons, and the two across it 1.92 each on average. These counts move charge from anions to cations, so they compare only between sites with like neighbours, and to about 0.03 electron. In our tests such counts followed large changes of a gradient, but not always those of about 10%.", "Where the asymmetry is near 1, Vzz's sign and axis say little.", "The remaining notes are on the crystal's structure and ground state.", "Its volume ends 6% smaller than in the measured structure from which it began. The calculation leaves out thermal and zero-point expansion."]}, "run_times": {"this_property": ["r²SCAN+rVV10 single point with electric field gradients (42 atoms, 96 k-points): 33 s on 16 vCPUs (Intel Xeon).", "r²SCAN+rVV10 single point (42 atoms, 96 k-points): 79 s on 16 vCPUs (Intel Xeon).", "Together these used 30 vCPU-minutes."]}}